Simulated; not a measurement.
{"formula": "Ba2Si5N8", "space_group": "Pmn2_1", "property": "lattice thermal conductivity", "of": {"temperature_K": 300}, "method": {"name": "the phonons' Boltzmann equation with three-phonon, four-phonon and isotope scattering, and wave-like tunnelling between branches, on forces from r²SCAN", "program": "The DFT code, phono3py 4.13 and FourPhonon 1.3, with our own scripts for the force constants", "known_error": "Our test against measurement left out runs that failed such a check."}, "notes": ["The crystal is taken as perfectly ordered, and any mixing of its elements on one kind of site, as in a solid solution, would usually lower the conductivity, and greatly if their masses differ widely.", "An element's sites are numbered in the order in which the structure lists them.", "Wavevectors q are in the reciprocal axes of the conventional cell.", "The remaining notes are on the crystal's structure and ground state.", "The gap in r²SCAN is typically 20 to 30% too narrow, by our tests."], "caution": "Some of these results are doubtful; see the notes after them.", "structure": {"cell": {"a": 5.784, "b": 6.968, "c": 9.387}, "sites": [["Ba", "2a", 0, 0.1201, 0], ["Ba", "2a", 0, 0.1442, 0.3676], ["Si", "2a", 0, 0.5804, 0.9072], ["Si", "2a", 0, 0.6001, 0.4712], ["Si", "2a", 0, 0.9475, 0.6903], ["Si", "4b", 0.2493, 0.6639, 0.1887], ["N", "2a", 0, 0.4235, 0.6031], ["N", "2a", 0, 0.5818, 0.0973], ["N", "2a", 0, 0.8014, 0.8386], ["N", "2a", 0, 0.8242, 0.5327], ["N", "4b", 0.2383, 0.0947, 0.6982], ["N", "4b", 0.2469, 0.554, 0.3611]], "relaxed_in": "r²SCAN", "starting_structure": "a calculated one from the Materials Project"}, "values": {"conductivity_W_per_m_K": null}, "ground_state": {"method": "r²SCAN", "program": "dft", "energy_above_hull_meV_per_atom": 0, "magnetic_order": "none"}, "notes_on_the_results": {"notes": ["The conductivity isn't settled, since the mesh of phonons is too coarse for it.", "The solution itself came to 9.26 W/(m K), as a mean over directions. That and the figures below may be far off, and count as no values. The force constants were fitted to the forces in 70 randomly displaced supercells, with Born charges found by perturbation theory with r²SCAN.", "By direction, the solution came to 10.0 W/(m K) along a, 7.43 along b and 10.3 along c.", "The heat capacity is 2.04 MJ/(m³ K). In displacements as large as classical thermal motion's, the cubic forces are 12% of the harmonic ones. The strongest bonds set that figure, which says little of a loosely held atom. Over all the modes, most of which carry little heat, the phonons' widths are on average 0.7% of their frequencies. Four-phonon collisions make 4% of the scattering of those that carry the heat.", "Half of the heat is carried by phonons below 66 cm⁻¹, and nine tenths below 437, in a spectrum that reaches 1166. Half is carried by free paths of over 99 nm, in modes that hold 0.45% of the heat capacity. Half is carried by phonons that are faster than 3.5 km/s, and half by those that live longer than 26 ps. These medians follow whichever modes still carry the heat, so more scattering can raise them.", "By frequency, in steps of 100 cm⁻¹ from zero, the shares of the heat are 64, 6, 9, 7, 6 and 3%, with 4% above 600. By branch, counted from the lowest at each wavevector, the first 6 carry 28, 22, 12, 1, 1 and 1%, and the other 84 together 35%.", "These are the 8 modes with the largest shares of the heat on this mesh of 175 wavevectors, each with its number of equivalent wavevectors, its frequency, speed and lifetime, and their joint share: branch 1 at q = (0, 0, 1/5), ×2, 33 cm⁻¹, 4.2 km/s, 220 ps, 8.0%; branch 1 at q = (0, 1/5, 0), ×2, 42 cm⁻¹, 4.1 km/s, 96 ps, 5.0%; branch 2 at q = (1/7, 0, 0), ×2, 37 cm⁻¹, 3.9 km/s, 120 ps, 4.6%; branch 2 at q = (0, 0, 1/5), ×2, 34 cm⁻¹, 4.5 km/s, 100 ps, 4.4%; branch 1 at q = (1/7, 0, 0), ×2, 36 cm⁻¹, 4.1 km/s, 96 ps, 4.3%; branch 3 at q = (1/7, 0, 0), ×2, 66 cm⁻¹, 6.4 km/s, 35 ps, 3.7%; branch 3 at q = (0, 0, 1/5), ×2, 54 cm⁻¹, 6.3 km/s, 41 ps, 3.4%; branch 2 at q = (0, 1/5, 1/5), ×4, 50 cm⁻¹, 3.4 km/s, 51 ps, 2.9%. The modes nearest Γ also stand for the longer waves that the mesh misses, so their shares, and those of the lowest frequencies, depend on the mesh.", "It would be 4% higher without four-phonon scattering, 2% higher with one isotope of each element, and the same by relaxation times, which treat every collision as resisting the flow. Tunnelling between modes gives 5% of it, or 0.43 W/(m K), which is left out of the shares of the heat above. Our own correction for the longest sound waves, which phono3py's mesh samples poorly, gives 18% of the conductivity. In grains of 100 nm, whose walls scatter every phonon, it is 5.16 W/(m K), or 56% as much. Of the heat in those grains, tunnelling aside, half is carried below 213 cm⁻¹ and nine tenths below 536, and the lowest three branches carry 33%. With the bulk crystal's tunnelling, the conductivity within such a grain is 5.97 W/(m K) along a, 4.22 along b and 5.28 along c. Tunnelling isn't calculated again for the mean values without four-phonon scattering, with one isotope of each element and in grains, but is held at 0.43 W/(m K).", "By the fitted force constants, the lowest optical mode at Γ is 81 cm⁻¹, moving the atoms mostly along b, with 88% of its kinetic energy on Ba (55% on Ba2 and 33% on Ba1); and the lowest mode of the waves that double the cell, at q = (0, 1/2, 0), is 63 cm⁻¹, with 93% of its kinetic energy on Ba (56% on Ba2 and 36% on Ba1).", "A separate calculation of its harmonic spectrum, by frozen waves, found no imaginary mode at its own wavevectors."]}, "run_times": {"this_property": ["Drawing of randomly displaced supercells: 4 s on 4 vCPUs (Intel Xeon).", "r²SCAN single point, 74 runs: from 7 s (150 atoms, 1 k-point) to 36 s (150 atoms, 6 k-points) on 16 vCPUs (AMD EPYC), summing to 21 min.", "r²SCAN DFPT permittivity and Born charges with their ground state (30 atoms, 24 k-points, further k-points of its own for the field's response): 30 s on 16 vCPUs (AMD EPYC).", "phono3py and FourPhonon, phonon Boltzmann transport with three-phonon scattering and randomly sampled four-phonon processes, after a fit of force constants to given forces (30 atoms, 175 three-phonon q-points): 14 min on 16 vCPUs (Intel Xeon).", "Together these used 9.5 vCPU-hours."]}}